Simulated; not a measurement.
{"formula": "AuIn2", "space_group": "Fm-3m", "property": "the elastic constants, and the bulk, shear and Young's moduli, in HSE06", "method": {"name": "small strains in HSE06, starting from the crystal as relaxed in HSE06", "program": "dft", "run_in": "HSE06", "as_run": ["The DFT code strained the relaxed crystal in HSE06. Its stresses are corrected for a coarse k-mesh by runs of r²SCAN. r²SCAN has next to no gap there, so that correction is rough."], "in_general": "The crystal is relaxed in HSE06, with D3 dispersion if its ground state is in HSE06+D3 or has layers, chains or molecules, and strained slightly along each independent direction, in its magnetic order. Each cell's atoms are relaxed on a coarse k-mesh, and r²SCAN's change of stress on a fine one corrects for that, except in magnetic, correlated or nearly gapless insulators. The moduli are Hill's means at 0 K. The DFT code relaxes the crystal and each strained cell's atoms, and gives the stresses. Our own scripts combine them and fit the constants."}, "caution": "Some of these results are doubtful; see the notes after them.", "values": {"bulk_modulus_in_HSE06_in_GPa": 62, "shear_modulus_in_HSE06_in_GPa": 23, "Young's_modulus_in_HSE06_in_GPa": 60}, "structure": {"cell": {"a": 6.584}, "sites": [["Au", "4a", 0, 0, 0], ["In", "8c", 0.25, 0.25, 0.25]], "relaxed_in": "HSE06", "starting_structure": "a measured one from the Crystallography Open Database"}, "notes_on_the_results": {"notes": ["The DFT code strained the relaxed crystal in HSE06. Its stresses are corrected for a coarse k-mesh by runs of r²SCAN. r²SCAN has next to no gap there, so that correction is rough.", "Elastic constants in GPa (atoms relaxed under strains of about 2%): C₁₁ = 87.4, C₁₂ = 49.0, C₄₄ = 25.1.", "A polycrystal, by Hill's mean: bulk modulus 61.8 GPa, shear modulus 22.6 GPa, Young's modulus 60.4 GPa, Poisson's ratio 0.34.", "With 512 k-points on the coarse mesh in place of 343, the bulk and shear moduli are 62.5 and 23.3 GPa, and single strains' stiffnesses move by up to 4%.", "Held at the hybrid's lattice and not its own, and with its atoms relaxed, r²SCAN gives a bulk modulus of 65.3 GPa and a shear modulus of 21.5 GPa."], "on_the_method": {"caveats": ["With 512 k-points on the coarse mesh in place of 343, the bulk and shear moduli are 62.5 and 23.3 GPa, and single strains' stiffnesses move by up to 4%."]}}, "run_times": {"this_calculation": ["r²SCAN relaxation in a fixed cell for the elastic constants (3 atoms, 16×16×16 k-mesh, 1 step): 7 s on 4 vCPUs (AMD EPYC).", "r²SCAN relaxation in a fixed cell for the elastic constants, 2 runs (3 atoms, 16×16×16 k-mesh, 3 steps): 18 to 23 s each on 16 vCPUs (AMD EPYC).", "HSE06 relaxation in a fixed cell for the elastic constants, 2 runs (3 atoms, 7×7×7 k-mesh): 50 s (2 steps) and 91 s (3 steps) on 16 vCPUs.", "r²SCAN single point for the elastic constants, 6 runs (3 atoms): from 3 s (7×7×7 k-mesh) to 17 s (16×16×16 k-mesh) on 4 vCPUs, summing to 48 s.", "HSE06 single point for the elastic constants, 2 runs (3 atoms, 8×8×8 k-mesh): 27 to 28 s each on 16 vCPUs (AMD EPYC).", "Together these used 67 vCPU-minutes."]}}